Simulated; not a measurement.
{"subject": "Diffusion of Ti along the coincidence interface of Mo(110) with TiN(001)", "series": ["Solutes and the host's own atoms diffusing along the coincidence interface of Mo(110) with TiN(001), in which the moving element changes", "Diffusion of Ti along interfaces of Mo (bcc), in which the liner or cap changes"], "method": "Plane-wave PAW r²SCAN, at a cutoff of 510 eV, with no spin–orbit coupling, zero-point energy, tunnelling or entropy. The periodic cell has 150 sites and one defect, 8.2 Å from its images. Its size is fixed, as are the atoms at its second interface, 13.4 Å away through the Mo and 8.8 Å on the other side. The perfect crystal's cell has 128 sites, and meshes that are about as dense. A learned potential proposed the defect's forms and the hops between them, some of several atoms at once, from 4.5 Å into the Mo, where heights are negative, to 1.0 Å beyond the interface. The guest wasn't tried on the sites of the TiN or inside that, where it may lie lower. An optimiser of ours then relaxed on r²SCAN's forces the forms that might be lowest, and the forms and saddles of the lowest routes, aiming at 0.03 eV/Å, on 5 k-points and with a Gaussian smearing of 0.25 eV. Those runs had no spin. It passed by those of the host's hops that the potential, corrected by the case's DFT results, put about 0.3 eV or more under their route's top. For some lesser hop it found only a path that stays under the route's top, and no saddle. Hops in which atoms pass from site to site in a ring round the cell were left out. Each relaxed hop was traced from end to end, in steps that move no atom by more than about 1 Å, so a short one may have no points but its ends and its top. No frequencies were calculated. Each energy is a single point on 30 k-points, with a search for lower electronic states, extrapolated from a smearing of 0.15 eV. There the program solves a few k-points and interpolates to the rest, and the search's trials take a coarser mesh. The other methods are such single points on r²SCAN's deciding structures, on 30 k-points, scaled to their own volume of Mo: PBEsol (480 eV, lengths × 0.9932) and RPBE (480 eV, lengths × 1.008). Lengths, charges and moments are r²SCAN's. A route is a chain of hops that carries Ti on without end, at least partly along the named direction, and its migration barrier is its highest point over that defect's lowest form. A guest and its vacancy or extra atom travel together, within about half the cell's width, so routes on which they part are left out. Each activation energy counts from the lowest state in its own cell, so where the interface binds the mover it can have a higher one than the crystal and still carry more. An activation energy adds the cost of forming that defect from the lowest state of Ti in the same cell, with the host's atoms taken from or given to the perfect crystal.", "known_errors": "In random cases without a gap, a second search, twice as hard and on another potential, changed the easiest direction's value by 0.03 eV on average (2% of the mean value), and by over 0.1 eV in 4 of 32, and the other direction's by 0.02 eV on average (1% of the mean value), and by over 0.1 eV in 3 of 32. In tests, mostly of metals' grain boundaries, a new search in a cell of about twice the area changed the easiest direction's value by 0.15 eV on average (8% of the mean value), and by over 0.1 eV in 7 of 12, and the other direction's by 0.13 eV on average (6% of the mean value), and by over 0.1 eV in 3 of 11. One ordered boundary or interface at 0 K isn't a real one, which is more disordered and has many routes.", "lab_check": "This sort missed its lab check, of activation energies along wires' interfaces. Differences between liners or caps were off by 0.39 eV, or 128% of their measured size. Real liners and caps are often amorphous, and ours are crystals.", "clean_interface": {"method": "r²SCAN", "surface_cells_of_wire_and_partner": [12, 10], "angle_between_their_shortest_lattice_vectors_deg": 26.2, "wire_strain_percent": 0, "partner_principal_strains_percent": [-1.9, -4.1], "wire_thickness_A": 13.4, "partner_thickness_A": 8.8, "wire_atoms_in_a_full_layer": 12, "wire_atoms_added_at_the_interface": -2, "wires_outer_layers": [{"atoms": 10, "spacing_from_the_partners_first_layer_A": 2.15}], "pairs_across_the_interface": {"Mo-N": {"shortest_A": 2.19, "within_2.7_A": {"pairs_per_nm2": 11.9, "mean_A": 2.21}}, "Mo-Ti": {"shortest_A": 2.7, "within_3.77_A": {"pairs_per_nm2": 47.5, "mean_A": 2.96}}}, "work_of_parting_one_layer_within_the_wire_J_m2": 5.0, "found_by": "learned potentials' searches over translations and the number of the wire's atoms, with the lowest forms relaxed in r²SCAN. The orientation and termination were chosen, and the interface was kept sharp."}, "doubts": ["Some of these results are doubtful; see the notes after them."], "in_the_perfect_crystal": [{"defect": "Ti on a site", "searched": {"PET-MAD": {"starts": 5, "forms": 1}, "r²SCAN": {"forms": 1}}, "forms": [{"form": "A", "Ti": {"neighbours_A": {"Mo": [2.74, 2.74, 2.74, 2.74, 2.74, 2.74, 2.74, 2.74, 3.14, 3.14, 3.14, 3.14, 3.14, 3.14]}, "next_atom_beyond_those_A": 4.46, "Voronoi_volume_A3": 15.8, "from_the_nearest_Mo_site_A": 0.0, "Bader_charge_e": 1.21}, "over_the_lowest_form_eV": {"r²SCAN": 0.0}}], "lowest_form_over_the_lowest_state_of_Ti_here_eV": {"r²SCAN": 0.0, "PBEsol": 0.0, "RPBE": 0.0}}, {"defect": "Ti in place of Mo, with one Mo vacancy", "searched": {"PET-MAD": {"starts": 25, "forms": 8, "paths": 19}, "r²SCAN": {"forms": 7, "paths": 3}}, "forms": [{"form": "A", "Ti": {"neighbours_A": {"Mo": [2.74, 2.74, 2.74, 2.74, 2.74, 2.74, 2.75, 2.75, 3.14, 3.14, 3.14, 3.14, 3.15, 3.15]}, "next_atom_beyond_those_A": 4.46, "Voronoi_volume_A3": 15.8, "from_the_nearest_Mo_site_A": 0.0, "Bader_charge_e": 1.21}, "emptiest_Mo_site_before_it_was_emptied": {"neighbours_A": {"Mo": [2.73, 2.73, 2.73, 2.73, 2.73, 2.73, 2.73, 2.73, 3.15, 3.15, 3.15, 3.15, 3.15, 3.15]}, "next_atom_beyond_those_A": 4.46, "Voronoi_volume_A3": 15.6}, "nearest_atom_to_that_site_now_A": 2.71, "Ti_to_that_A": 6.86, "over_the_lowest_form_eV": {"r²SCAN": 0.0}}, {"form": "B", "Ti": {"neighbours_A": {"Mo": [2.74, 2.74, 2.74, 2.74, 2.74, 2.74, 2.74, 2.74, 3.14, 3.14, 3.14, 3.14, 3.17, 3.17]}, "next_atom_beyond_those_A": 4.46, "Voronoi_volume_A3": 15.8, "from_the_nearest_Mo_site_A": 0.0, "Bader_charge_e": 1.19}, "emptiest_Mo_site_before_it_was_emptied": {"neighbours_A": {"Mo": [2.73, 2.73, 2.73, 2.73, 2.73, 2.73, 2.73, 2.73, 3.15, 3.15, 3.15, 3.15, 3.15, 3.15]}, "next_atom_beyond_those_A": 4.46, "Voronoi_volume_A3": 15.6}, "nearest_atom_to_that_site_now_A": 2.71, "Ti_to_that_A": 6.3, "over_the_lowest_form_eV": {"r²SCAN": 0.02}}, {"form": "C", "Ti": {"neighbours_A": {"Mo": [2.74, 2.74, 2.74, 2.74, 2.74, 2.74, 2.75, 2.75, 3.13, 3.13, 3.13, 3.13, 3.15, 3.15]}, "next_atom_beyond_those_A": 4.45, "Voronoi_volume_A3": 15.8, "from_the_nearest_Mo_site_A": 0.01, "Bader_charge_e": 1.21}, "emptiest_Mo_site_before_it_was_emptied": {"neighbours_A": {"Mo": [2.73, 2.73, 2.73, 2.73, 2.73, 2.73, 2.73, 2.73, 3.15, 3.15, 3.15, 3.15, 3.15, 3.15]}, "next_atom_beyond_those_A": 4.46, "Voronoi_volume_A3": 15.6}, "nearest_atom_to_that_site_now_A": 2.7, "Ti_to_that_A": 4.45, "over_the_lowest_form_eV": {"r²SCAN": 0.05}}, {"form": "D", "Ti": {"neighbours_A": {"Mo": [2.72, 2.72, 2.72, 2.76, 2.76, 2.76, 2.82, 3.09, 3.09, 3.09, 3.18, 3.18, 3.18]}, "next_atom_beyond_those_A": 4.36, "Voronoi_volume_A3": 17.5, "from_the_nearest_Mo_site_A": 0.09, "Bader_charge_e": 1.21}, "emptiest_Mo_site_before_it_was_emptied": {"neighbours_A": {"Mo": [2.73, 2.73, 2.73, 2.73, 2.73, 2.73, 2.73, 2.73, 3.15, 3.15, 3.15, 3.15, 3.15, 3.15]}, "next_atom_beyond_those_A": 4.46, "Voronoi_volume_A3": 15.6}, "nearest_atom_to_that_site_now_A": 2.64, "Ti_to_that_A": 2.64, "over_the_lowest_form_eV": {"r²SCAN": 0.14}}], "lowest_form_over_the_lowest_state_of_Ti_here_eV": {"r²SCAN": 3.07, "PBEsol": 2.99, "RPBE": 2.77}, "main_hops": [{"hop": 1, "between_forms": ["D", "D"], "atoms_that_move_A": [["Ti", 2.55]], "Ti_at_the_top": {"neighbours_A": {"Mo": [2.69, 2.69, 2.69, 2.69, 2.69, 2.69]}, "next_atom_beyond_those_A": 3.38, "Voronoi_volume_A3": 19.6, "Bader_charge_e": 1.18}, "top_over_its_two_ends_eV": {"r²SCAN": [1.12, 1.12]}, "top_over_the_lowest_form_eV": {"r²SCAN": 1.26}}, {"hop": 2, "between_forms": ["C", "D"], "atoms_that_move_A": [["Mo", 2.68]], "Mo_at_the_top": {"neighbours_A": {"Mo": [2.65, 2.65, 2.66, 2.69, 2.69, 2.7]}, "next_atom_beyond_those_A": 3.22, "Voronoi_volume_A3": 19.3, "Bader_charge_e": 0.09}, "top_over_its_two_ends_eV": {"r²SCAN": [1.44, 1.35]}, "top_over_the_lowest_form_eV": {"r²SCAN": 1.49}}], "lowest_route_in_any_direction": {"hops_in_a_repeat": 7, "repeat_A": 2.74, "highest_hop": 2, "migration_barrier_eV": {"r²SCAN": 1.49, "PBEsol": 1.4, "RPBE": 1.32}}}, {"defect": "Ti as an interstitial, or on a site beside an interstitial Mo atom", "not_calculated": "The learned potential put this defect's forms, and any routes that it found, over 1 eV above another's."}], "at_the_interface": [{"defect": "Ti on a site", "searched": {"PET-MAD": {"starts": 27, "forms": 11}, "r²SCAN": {"forms": 5}}, "forms": [{"form": "A", "Ti": {"height_A": -1.0, "neighbours_A": {"N": [2.17], "Mo": [2.56, 2.8, 2.85, 2.87, 2.91], "Ti": [2.76, 2.83]}, "next_atom_beyond_those_A": 3.03, "Voronoi_volume_A3": 16.1, "from_the_nearest_Mo_site_A": 0.06, "Bader_charge_e": 1.17}, "over_the_lowest_form_eV": {"r²SCAN": 0.0}}, {"form": "B", "Ti": {"height_A": -1.09, "neighbours_A": {"N": [2.17], "Mo": [2.58, 2.9, 2.96], "Ti": [2.83, 2.85]}, "next_atom_beyond_those_A": 2.99, "Voronoi_volume_A3": 17.1, "from_the_nearest_Mo_site_A": 0.06, "Bader_charge_e": 1.2}, "over_the_lowest_form_eV": {"r²SCAN": 0.0}}, {"form": "C", "Ti": {"height_A": -1.11, "neighbours_A": {"N": [2.15]}, "next_atom_beyond_those_A": 2.65, "Voronoi_volume_A3": 17.4, "from_the_nearest_Mo_site_A": 0.08, "Bader_charge_e": 1.17}, "over_the_lowest_form_eV": {"r²SCAN": 0.09}}], "lowest_form_over_the_lowest_state_of_Ti_here_eV": {"r²SCAN": 0.0, "PBEsol": 0.0, "RPBE": 0.0}}, {"defect": "Ti in place of Mo, with one Mo vacancy", "searched": {"PET-MAD": {"starts": 241, "forms": 242, "paths": 675}, "r²SCAN": {"forms": 41, "paths": 25, "further_tops_looked_at": 20}}, "forms": [{"form": "A", "Ti": {"height_A": -1.06, "neighbours_A": {"N": [2.15], "Mo": [2.53, 2.73, 2.81], "Ti": [2.76]}, "next_atom_beyond_those_A": 2.94, "Voronoi_volume_A3": 17.6, "from_the_nearest_Mo_site_A": 0.1, "Bader_charge_e": 1.17}, "emptiest_Mo_site_before_it_was_emptied": {"height_A": -1.07, "neighbours_A": {"N": [2.19], "Mo": [2.63, 2.76, 2.82, 2.9, 2.91, 2.92], "Ti": [2.71, 2.88]}, "next_atom_beyond_those_A": 3.03, "Voronoi_volume_A3": 16.6}, "nearest_atom_to_that_site_now_A": 2.18, "Ti_to_that_A": 2.93, "over_the_lowest_form_eV": {"r²SCAN": 0.0}}, {"form": "B", "Ti": {"height_A": -1.18, "neighbours_A": {"N": [2.14]}, "next_atom_beyond_those_A": 2.64, "Voronoi_volume_A3": 18.3, "from_the_nearest_Mo_site_A": 0.13, "Bader_charge_e": 1.15}, "emptiest_Mo_site_before_it_was_emptied": {"height_A": -1.07, "neighbours_A": {"N": [2.19], "Mo": [2.63, 2.76, 2.82, 2.9, 2.91, 2.92], "Ti": [2.71, 2.88]}, "next_atom_beyond_those_A": 3.03, "Voronoi_volume_A3": 16.6}, "nearest_atom_to_that_site_now_A": 2.17, "Ti_to_that_A": 3.01, "over_the_lowest_form_eV": {"r²SCAN": 0.08}}, {"form": "C", "Ti": {"height_A": -1.03, "neighbours_A": {"N": [2.13]}, "next_atom_beyond_those_A": 2.57, "Voronoi_volume_A3": 17.4, "from_the_nearest_Mo_site_A": 0.07, "Bader_charge_e": 1.17}, "emptiest_Mo_site_before_it_was_emptied": {"height_A": -1.01, "neighbours_A": {"N": [2.22], "Mo": [2.53, 2.71, 2.89, 2.9, 2.91], "Ti": [2.7, 2.79]}, "next_atom_beyond_those_A": 3.01, "Voronoi_volume_A3": 16.0}, "nearest_atom_to_that_site_now_A": 2.23, "Ti_to_that_A": 2.91, "over_the_lowest_form_eV": {"r²SCAN": 0.15}}, {"form": "D", "Ti": {"height_A": -1.16, "neighbours_A": {"N": [2.15]}, "next_atom_beyond_those_A": 2.58, "Voronoi_volume_A3": 18.0, "from_the_nearest_Mo_site_A": 0.09, "Bader_charge_e": 1.18}, "emptiest_Mo_site_before_it_was_emptied": {"height_A": -1.14, "neighbours_A": {"N": [2.22], "Mo": [2.64, 2.77, 2.78, 2.92, 3.02, 3.04], "Ti": [2.78, 2.89]}, "next_atom_beyond_those_A": 3.1, "Voronoi_volume_A3": 17.2}, "nearest_atom_to_that_site_now_A": 2.23, "Ti_to_that_A": 3.09, "over_the_lowest_form_eV": {"r²SCAN": 0.28}}, {"form": "E", "Ti": {"height_A": -1.08, "neighbours_A": {"N": [2.13]}, "next_atom_beyond_those_A": 2.6, "Voronoi_volume_A3": 18.1, "from_the_nearest_Mo_site_A": 0.21, "Bader_charge_e": 1.14}, "emptiest_Mo_site_before_it_was_emptied": {"height_A": -1.11, "neighbours_A": {"N": [2.23], "Mo": [2.56, 2.84, 2.9], "Ti": [2.77, 2.82]}, "next_atom_beyond_those_A": 3.02, "Voronoi_volume_A3": 16.9}, "nearest_atom_to_that_site_now_A": 2.23, "Ti_to_that_A": 3.21, "over_the_lowest_form_eV": {"r²SCAN": 0.42}}, {"form": "F", "Ti": {"height_A": -1.0, "neighbours_A": {"N": [2.14]}, "next_atom_beyond_those_A": 2.57, "Voronoi_volume_A3": 15.8, "from_the_nearest_Mo_site_A": 0.1, "Bader_charge_e": 1.14}, "emptiest_Mo_site_before_it_was_emptied": {"height_A": -3.29, "neighbours_A": {"Mo": [2.53, 2.64, 2.71, 2.71, 2.75, 2.75, 2.78, 2.84]}, "next_atom_beyond_those_A": 3.13, "Voronoi_volume_A3": 15.7}, "nearest_atom_to_that_site_now_A": 2.26, "Ti_to_that_A": 3.48, "over_the_lowest_form_eV": {"r²SCAN": 0.86}}, {"form": "G", "Ti": {"height_A": -1.02, "neighbours_A": {"N": [2.14], "Mo": [2.55, 2.71, 2.87], "Ti": [2.77, 2.83]}, "next_atom_beyond_those_A": 2.95, "Voronoi_volume_A3": 16.4, "from_the_nearest_Mo_site_A": 0.13, "Bader_charge_e": 1.14}, "emptiest_Mo_site_before_it_was_emptied": {"height_A": -3.32, "neighbours_A": {"Mo": [2.58, 2.64, 2.67, 2.72, 2.73, 2.74, 2.8, 3.02, 3.1, 3.13, 3.14, 3.15, 3.15]}, "next_atom_beyond_those_A": 4.23, "Voronoi_volume_A3": 15.9}, "nearest_atom_to_that_site_now_A": 2.3, "Ti_to_that_A": 3.18, "over_the_lowest_form_eV": {"r²SCAN": 1.06}}, {"form": "H", "Ti": {"height_A": -1.08, "neighbours_A": {"N": [2.12]}, "next_atom_beyond_those_A": 2.64, "Voronoi_volume_A3": 17.3, "from_the_nearest_Mo_site_A": 0.11, "Bader_charge_e": 1.13}, "emptiest_Mo_site_before_it_was_emptied": {"height_A": -3.3, "neighbours_A": {"Mo": [2.56, 2.68, 2.7, 2.71, 2.74, 2.74, 2.75, 2.77, 3.13, 3.13, 3.15, 3.16, 3.41]}, "next_atom_beyond_those_A": 4.1, "Voronoi_volume_A3": 15.7}, "nearest_atom_to_that_site_now_A": 2.34, "Ti_to_that_A": 2.87, "over_the_lowest_form_eV": {"r²SCAN": 1.3}}], "lowest_form_over_the_lowest_state_of_Ti_here_eV": {"r²SCAN": 1.57, "PBEsol": 1.68, "RPBE": 1.36}, "main_hops": [{"hop": 1, "between_forms": ["C", "C"], "atoms_that_move_A": [["Ti", 2.93]], "Ti_at_the_top": {"height_A": -1.03, "neighbours_A": {"N": [2.51, 2.51], "Mo": [2.66, 2.66, 2.92, 2.92], "Ti": [2.68, 2.68]}, "next_atom_beyond_those_A": 3.37, "Voronoi_volume_A3": 18.5, "Bader_charge_e": 1.12}, "top_over_its_two_ends_eV": {"r²SCAN": [0.95, 0.95]}, "top_over_the_lowest_form_eV": {"r²SCAN": 1.11}}, {"hop": 2, "between_forms": ["G", "one that isn't listed"], "atoms_that_move_A": [["Mo", 2.19]], "Mo_at_the_top": {"height_A": -1.66, "neighbours_A": {"Mo": [2.62, 2.69, 2.7, 2.9, 3.15, 3.15], "N": [2.89], "Ti": [3.01, 3.05]}, "next_atom_beyond_those_A": 3.35, "Voronoi_volume_A3": 19.6, "Bader_charge_e": 0.02}, "top_over_the_lowest_form_eV": {"r²SCAN": 1.3}}, {"hop": 3, "between_forms": ["G", "F"], "atoms_that_move_A": [["Mo", 2.05]], "Mo_at_the_top": {"height_A": -3.11, "neighbours_A": {"Mo": [2.63, 2.67, 2.74, 2.76, 2.81, 2.86, 3.16, 3.2, 3.24, 3.3], "Ti": [2.87]}, "next_atom_beyond_those_A": 3.64, "Voronoi_volume_A3": 18.6, "Bader_charge_e": -0.01}, "top_over_its_two_ends_eV": {"r²SCAN": [0.34, 0.54]}, "top_over_the_lowest_form_eV": {"r²SCAN": 1.4}}, {"hop": 4, "between_forms": ["E", "D"], "atoms_that_move_A": [["Ti", 3.29]], "Ti_at_the_top": {"height_A": -1.07, "neighbours_A": {"N": [2.2], "Mo": [2.46], "Ti": [2.6]}, "next_atom_beyond_those_A": 2.87, "Voronoi_volume_A3": 20.3, "Bader_charge_e": 1.12}, "top_over_its_two_ends_eV": {"r²SCAN": [1.22, 1.35]}, "top_over_the_lowest_form_eV": {"r²SCAN": 1.64}}, {"hop": 5, "between_forms": ["one that isn't listed", "one that isn't listed"], "atoms_that_move_A": [["Mo", 2.2]], "Mo_at_the_top": {"height_A": -2.17, "neighbours_A": {"Mo": [2.55, 2.76, 2.83, 2.9, 2.93, 3.13, 3.26], "Ti": [3.07]}, "next_atom_beyond_those_A": 3.34, "Voronoi_volume_A3": 21.0, "Bader_charge_e": 0.09}, "top_over_the_lowest_form_eV": {"r²SCAN": 1.83}}, {"hop": 6, "between_forms": ["one that isn't listed", "one that isn't listed"], "atoms_that_move_A": [["Mo", 2.32]], "Mo_at_the_top": {"height_A": -3.17, "neighbours_A": {"Mo": [2.58, 2.69, 2.76, 2.78, 2.93, 3.12, 3.17], "Ti": [2.6]}, "next_atom_beyond_those_A": 3.3, "Voronoi_volume_A3": 18.9, "Bader_charge_e": -0.11}, "top_over_the_lowest_form_eV": {"r²SCAN": 1.88}}, {"hop": 7, "between_forms": ["H", "E"], "atoms_that_move_A": [["Mo", 2.28]], "Mo_at_the_top": {"height_A": -2.18, "neighbours_A": {"Mo": [2.61, 2.83, 2.89, 2.91, 3.08, 3.27, 3.28], "Ti": [2.79], "N": [3.32]}, "next_atom_beyond_those_A": 3.47, "Voronoi_volume_A3": 21.5, "Bader_charge_e": 0.05}, "top_over_its_two_ends_eV": {"r²SCAN": [0.6, 1.48]}, "top_over_the_lowest_form_eV": {"r²SCAN": 1.89}}], "lowest_route_along_[-111]": {"hops_in_a_repeat": 15, "repeat_A": {"[-111]": 8.19, "[1-12]": 0.0}, "highest_hop": 3, "migration_barrier_eV": {"r²SCAN": 1.4, "PBEsol": 1.2, "RPBE": 1.29}}, "lowest_route_along_[1-12]": {"hops_in_a_repeat": 38, "repeat_A": {"[-111]": 1.82, "[1-12]": 10.29}, "highest_hop": 7, "migration_barrier_eV": {"r²SCAN": 1.89, "PBEsol": 1.79, "RPBE": 1.74}}}, {"defect": "Ti as an interstitial, or on a site beside an interstitial Mo atom", "searched": {"PET-MAD": {"starts": 271, "forms": 75, "paths": 686}, "r²SCAN": {"forms": 40, "paths": 24, "further_tops_looked_at": 68}}, "forms": [{"form": "A", "Ti": {"height_A": -1.11, "neighbours_A": {"N": [2.16]}, "next_atom_beyond_those_A": 2.65, "Voronoi_volume_A3": 16.6, "from_the_nearest_Mo_site_A": 0.12, "Bader_charge_e": 1.25}, "Mo_atom_farthest_off_a_site": {"height_A": -1.55, "neighbours_A": {"Mo": [2.43, 2.46, 2.52, 2.56, 2.63, 2.91, 2.94], "Ti": [2.63, 2.65]}, "next_atom_beyond_those_A": 3.17, "Voronoi_volume_A3": 14.3, "from_the_nearest_Mo_site_A": 2.02}, "Ti_to_that_A": 2.65, "host_atoms_well_off_their_sites": 1, "over_the_lowest_form_eV": {"r²SCAN": 0.0}}, {"form": "B", "Ti": {"height_A": -0.93, "neighbours_A": {"N": [2.15], "Mo": [2.57, 2.61, 2.66, 2.7, 2.86], "Ti": [2.71, 2.87]}, "next_atom_beyond_those_A": 3.08, "Voronoi_volume_A3": 15.1, "from_the_nearest_Mo_site_A": 0.15, "Bader_charge_e": 1.12}, "Mo_atom_farthest_off_a_site": {"height_A": -1.59, "neighbours_A": {"Mo": [2.49, 2.5, 2.5, 2.51, 2.6, 2.61, 2.9, 2.91], "Ti": [2.62]}, "next_atom_beyond_those_A": 3.33, "Voronoi_volume_A3": 14.2, "from_the_nearest_Mo_site_A": 2.11}, "Ti_to_that_A": 5.0, "host_atoms_well_off_their_sites": 1, "over_the_lowest_form_eV": {"r²SCAN": 0.02}}, {"form": "C", "Ti": {"height_A": -1.07, "neighbours_A": {"N": [2.18]}, "next_atom_beyond_those_A": 2.63, "Voronoi_volume_A3": 16.7, "from_the_nearest_Mo_site_A": 0.06, "Bader_charge_e": 1.22}, "Mo_atom_farthest_off_a_site": {"height_A": -1.58, "neighbours_A": {"Mo": [2.49, 2.5, 2.5, 2.51, 2.58, 2.59, 2.91, 2.91], "Ti": [2.62]}, "next_atom_beyond_those_A": 3.34, "Voronoi_volume_A3": 14.2, "from_the_nearest_Mo_site_A": 2.11}, "Ti_to_that_A": 4.65, "host_atoms_well_off_their_sites": 1, "over_the_lowest_form_eV": {"r²SCAN": 0.04}}, {"form": "D", "Ti": {"height_A": -1.03, "neighbours_A": {"N": [2.14], "Mo": [2.5, 2.67, 2.79, 2.84], "Ti": [2.75, 2.89]}, "next_atom_beyond_those_A": 2.93, "Voronoi_volume_A3": 15.9, "from_the_nearest_Mo_site_A": 0.32, "Bader_charge_e": 1.16}, "Mo_atom_farthest_off_a_site": {"height_A": -1.6, "neighbours_A": {"Mo": [2.46, 2.5, 2.53, 2.58, 2.59, 2.89, 2.91], "Ti": [2.5, 2.62]}, "next_atom_beyond_those_A": 3.33, "Voronoi_volume_A3": 14.1, "from_the_nearest_Mo_site_A": 2.08}, "Ti_to_that_A": 2.5, "host_atoms_well_off_their_sites": 1, "over_the_lowest_form_eV": {"r²SCAN": 0.1}}, {"form": "E", "Ti": {"height_A": -0.83, "neighbours_A": {"N": [2.07]}, "next_atom_beyond_those_A": 2.52, "Voronoi_volume_A3": 14.5, "from_the_nearest_Mo_site_A": 0.81, "Bader_charge_e": 1.06}, "Mo_atom_farthest_off_a_site": {"height_A": -1.34, "neighbours_A": {"Mo": [2.44, 2.53, 2.62, 2.64, 2.78, 2.83, 2.96, 3.07], "N": [2.47], "Ti": [2.56]}, "next_atom_beyond_those_A": 3.27, "Voronoi_volume_A3": 14.7, "from_the_nearest_Mo_site_A": 1.8}, "Ti_to_that_A": 5.08, "host_atoms_well_off_their_sites": 3, "over_the_lowest_form_eV": {"r²SCAN": 0.43}}, {"form": "F", "Ti": {"height_A": -1.08, "neighbours_A": {"N": [2.23], "Mo": [2.61, 2.7, 2.83, 2.9, 2.97, 3.0], "Ti": [2.78, 2.93]}, "next_atom_beyond_those_A": 3.06, "Voronoi_volume_A3": 16.2, "from_the_nearest_Mo_site_A": 0.43, "Bader_charge_e": 1.2}, "Mo_atom_farthest_off_a_site": {"height_A": -1.35, "neighbours_A": {"Mo": [2.43, 2.52, 2.62, 2.63, 2.77, 2.8, 2.97, 3.06], "N": [2.5], "Ti": [2.57]}, "next_atom_beyond_those_A": 3.26, "Voronoi_volume_A3": 14.7, "from_the_nearest_Mo_site_A": 1.82}, "Ti_to_that_A": 4.52, "host_atoms_well_off_their_sites": 2, "over_the_lowest_form_eV": {"r²SCAN": 0.47}}, {"form": "G", "Ti": {"height_A": -0.98, "neighbours_A": {"N": [2.12]}, "next_atom_beyond_those_A": 2.58, "Voronoi_volume_A3": 15.9, "from_the_nearest_Mo_site_A": 0.81, "Bader_charge_e": 1.15}, "Mo_atom_farthest_off_a_site": {"height_A": -1.38, "neighbours_A": {"Mo": [2.42, 2.53, 2.62, 2.78, 2.82, 2.96, 3.04], "N": [2.56], "Ti": [2.58, 2.58]}, "next_atom_beyond_those_A": 3.27, "Voronoi_volume_A3": 14.7, "from_the_nearest_Mo_site_A": 1.83}, "Ti_to_that_A": 2.58, "host_atoms_well_off_their_sites": 3, "over_the_lowest_form_eV": {"r²SCAN": 0.5}}], "lowest_form_over_the_lowest_state_of_Ti_here_eV": {"r²SCAN": 1.33, "PBEsol": 1.18, "RPBE": 1.22}, "main_hops": [{"hop": 1, "between_forms": ["F", "G"], "atoms_that_move_A": [["Ti", 2.11], ["Mo", 1.86], ["Mo", 1.77], ["Mo", 1.56], ["Mo", 1.15], ["Mo", 1.07], ["Mo", 0.87]], "Ti_at_the_top": {"height_A": -1.13, "neighbours_A": {"N": [2.38, 2.67], "Mo": [2.42, 2.46, 2.66, 2.88, 2.93], "Ti": [2.72, 2.83]}, "next_atom_beyond_those_A": 3.03, "Voronoi_volume_A3": 15.0, "Bader_charge_e": 1.06}, "top_over_its_two_ends_eV": {"r²SCAN": [1.3, 1.27]}, "top_over_the_lowest_form_eV": {"r²SCAN": 1.77}}, {"hop": 2, "between_forms": ["E", "D"], "atoms_that_move_A": [["Ti", 2.13], ["Mo", 2.08], ["Mo", 2.08], ["Mo", 1.94]], "Ti_at_the_top": {"height_A": -1.0, "neighbours_A": {"N": [2.27], "Mo": [2.36, 2.39, 2.6, 2.75], "Ti": [2.58, 2.82]}, "next_atom_beyond_those_A": 2.9, "Voronoi_volume_A3": 14.2, "Bader_charge_e": 0.93}, "top_over_its_two_ends_eV": {"r²SCAN": [1.49, 1.82]}, "top_over_the_lowest_form_eV": {"r²SCAN": 1.92}}], "lowest_route_along_[-111]": {"hops_in_a_repeat": 9, "repeat_A": {"[-111]": 8.19, "[1-12]": 0.0}, "highest_hop": 1, "migration_barrier_eV": {"r²SCAN": 1.77, "PBEsol": 1.56, "RPBE": 1.65}}, "lowest_route_along_[1-12]": {"hops_in_a_repeat": 15, "repeat_A": {"[-111]": 6.37, "[1-12]": 10.29}, "highest_hop": 2, "migration_barrier_eV": {"r²SCAN": 1.92, "PBEsol": 1.84, "RPBE": 1.87}}}], "result": {"in the perfect crystal": {"carried_in_r²SCAN_by": "Ti in place of Mo, with one Mo vacancy", "activation_energy_eV": {"r²SCAN": 4.56, "PBEsol": 4.38, "RPBE": 4.09}}, "along [-111]": {"carried_in_r²SCAN_by": "Ti in place of Mo, with one Mo vacancy", "activation_energy_eV": {"r²SCAN": 2.97, "PBEsol": 2.75, "RPBE": 2.65}}, "along [1-12]": {"carried_in_r²SCAN_by": "Ti as an interstitial, or on a site beside an interstitial Mo atom", "activation_energy_eV": {"r²SCAN": 3.24, "PBEsol": 3.02, "RPBE": 3.08}}, "segregation_energy_eV_negative_if_bound": {"r²SCAN": -0.09, "PBEsol": -0.11, "RPBE": -0.12}, "easiest_top_over_the_lowest_state_in_the_perfect_crystal_eV": {"r²SCAN": 2.88, "PBEsol": 2.63, "RPBE": 2.53}, "easiest_direction_less_the_perfect_crystal_eV": {"r²SCAN": -1.59, "PBEsol": -1.64, "RPBE": -1.45}, "agreement": "The methods agree on the sign. In r²SCAN, PBEsol and RPBE the activation energy is lower along the interface. They span 0.19 eV, or 12% of the largest.", "with_the_segregation_energy_counted": {"about": "That difference plus the segregation energy is the change in the activation energy of the flux of Ti, while it's dilute and in equilibrium with the perfect crystal. A strongly bound one soon fills its sites, and then gains less.", "easiest_direction_less_the_perfect_crystal_eV": {"r²SCAN": -1.68, "PBEsol": -1.75, "RPBE": -1.57}, "agreement": "The methods agree on the sign. In r²SCAN, PBEsol and RPBE that flux has a lower activation energy along the interface. They span 0.18 eV, or 10% of the largest."}, "log10_rates": {"about": "The common logarithm of (kT/h) exp(−E/kT), per second, with that activation energy as E. The prefactor is assumed, and entropies and correlation are left out, so it may be off by a few powers of ten.", "at_100_C": {"easiest direction": {"r²SCAN": -27.2, "PBEsol": -24.3, "RPBE": -22.9, "spread": 4.3}, "perfect crystal": {"r²SCAN": -48.7, "PBEsol": -46.3, "RPBE": -42.3, "spread": 6.4}}, "at_400_C": {"easiest direction": {"r²SCAN": -9.1, "PBEsol": -7.4, "RPBE": -6.7, "spread": 2.4}, "perfect crystal": {"r²SCAN": -21.0, "PBEsol": -19.6, "RPBE": -17.5, "spread": 3.5}}}}, "structures": {"of": "Ti in place of Mo, with one Mo vacancy, at the interface, relaxed in r²SCAN", "cell_A": [[8.1857, 0.0, 0.0], [1.819, 10.29, 0.0], [0.0, 0.0, 22.2019]], "interface_at_z_A": 11.1, "symbols": "Ti N Ti N Ti N Ti N Ti N Ti N Ti N Ti N Ti N Ti N Mo Mo Mo Mo Mo Mo Mo Mo Mo Mo Mo Mo Ti N Ti N Ti N Ti N Ti N Ti N Ti N Ti N Ti N Ti N Ti N Ti N Ti N Ti N Ti N Ti N Ti N Ti N Ti N Ti N Ti N Ti N Ti N Ti N Ti N Ti N Ti N Ti N Ti N Ti N Mo Mo Mo Mo Mo Mo Mo Mo Mo Mo Mo Mo Mo Mo Mo Mo Mo Mo Mo Mo Mo Mo Mo Mo Mo Mo Mo Mo Mo Mo Mo Mo Mo Mo Mo Mo Mo Mo Mo Mo Mo Mo Mo Mo Mo Mo Mo Mo Mo Mo Mo Mo Mo Mo Mo Mo Ti", "lowest_form_A": [[1.99, 4.15, 18.68], [8.09, 4.12, 18.71], [8.17, 2.11, 18.73], [6.09, 2.06, 18.51], [6.17, 0.06, 18.63], [4.09, 0.01, 18.45], [1.83, 8.19, 18.73], [7.98, 8.29, 18.67], [8.01, 6.15, 18.68], [5.99, 6.21, 18.71], [6.02, 4.1, 18.63], [4.01, 4.09, 18.71], [4.03, 2.01, 18.58], [2.02, 2.01, 18.67], [3.83, 10.24, 18.63], [8.18, 0.01, 18.63], [5.96, 8.29, 18.58], [3.91, 8.24, 18.51], [3.98, 6.2, 18.63], [1.91, 6.19, 18.71], [7.68, 1.22, 21.23], [2.3, 1.41, 21.02], [1.3, 3.85, 21.28], [8.7, 6.45, 21.28], [5.03, 1.29, 21.18], [4.08, 3.93, 20.91], [3.11, 6.45, 21.2], [2.32, 9.08, 21.23], [6.89, 3.86, 21.2], [5.91, 6.38, 20.91], [4.97, 9.02, 21.18], [7.7, 8.9, 21.02], [8.08, 4.14, 12.22], [6.03, 4.1, 12.24], [6.07, 2.05, 12.13], [4.02, 2.05, 12.19], [4.07, -0.02, 12.05], [2.0, -0.0, 12.11], [7.94, 8.23, 12.13], [5.94, 8.24, 12.18], [5.98, 6.19, 12.27], [3.95, 6.19, 12.25], [3.99, 4.12, 12.23], [1.96, 4.15, 12.26], [1.99, 2.1, 12.13], [8.13, 2.1, 12.19], [8.15, -0.0, 12.13], [6.12, -0.0, 12.07], [3.92, 8.24, 12.19], [1.84, 8.24, 12.18], [1.89, 6.2, 12.22], [8.01, 6.18, 12.16], [6.03, 4.1, 14.33], [3.99, 4.12, 14.36], [4.03, 2.05, 14.29], [1.98, 2.06, 14.31], [2.03, 0.01, 14.24], [8.17, 0.01, 14.28], [5.94, 8.25, 14.33], [3.89, 8.24, 14.29], [3.94, 6.19, 14.35], [1.89, 6.18, 14.35], [1.95, 4.12, 14.35], [8.08, 4.12, 14.35], [8.13, 2.06, 14.3], [6.08, 2.06, 14.28], [6.12, 0.01, 14.24], [4.08, 0.01, 14.22], [1.84, 8.24, 14.28], [7.99, 8.24, 14.29], [8.03, 6.19, 14.31], [5.99, 6.18, 14.36], [3.99, 4.12, 16.53], [1.94, 4.12, 16.52], [1.98, 2.06, 16.51], [8.14, 2.06, 16.48], [8.18, 0.01, 16.48], [6.14, 0.0, 16.43], [3.89, 8.25, 16.45], [1.85, 8.24, 16.48], [1.89, 6.19, 16.51], [8.04, 6.18, 16.52], [8.09, 4.11, 16.51], [6.04, 4.12, 16.49], [6.09, 2.05, 16.45], [4.04, 2.06, 16.44], [4.08, 0.01, 16.43], [2.03, 0.01, 16.44], [8.0, 8.25, 16.5], [5.95, 8.24, 16.46], [6.0, 6.19, 16.52], [3.94, 6.18, 16.5], [8.64, 10.26, 1.16], [1.38, 0.04, 1.17], [0.47, 2.56, 1.18], [7.7, 5.16, 1.16], [4.1, 0.0, 1.08], [3.19, 2.6, 1.12], [2.31, 5.15, 1.16], [9.55, 7.75, 1.18], [5.89, 2.58, 1.11], [5.01, 5.15, 1.1], [4.13, 7.72, 1.1], [6.83, 7.7, 1.12], [7.73, 9.01, 3.38], [2.31, 9.01, 3.38], [7.74, 1.29, 3.38], [6.82, 3.87, 3.37], [5.03, 9.01, 3.38], [2.32, 1.29, 3.37], [1.38, 3.86, 3.38], [8.65, 6.45, 3.38], [5.02, 1.3, 3.37], [4.12, 3.87, 3.36], [3.21, 6.44, 3.37], [5.92, 6.45, 3.37], [6.83, 7.73, 5.63], [9.56, 7.72, 5.61], [6.83, 0.0, 5.6], [5.92, 2.59, 5.58], [4.14, 7.74, 5.62], [1.4, 0.0, 5.62], [0.49, 2.58, 5.57], [7.74, 5.15, 5.58], [4.12, -0.01, 5.63], [3.22, 2.59, 5.61], [2.32, 5.15, 5.57], [5.02, 5.17, 5.62], [5.91, 6.41, 7.87], [8.72, 6.48, 7.75], [7.75, 8.97, 7.88], [5.07, 1.34, 7.86], [3.14, 6.43, 7.8], [2.31, 9.06, 7.81], [7.76, 1.29, 7.78], [6.91, 3.9, 7.77], [5.02, 8.99, 7.95], [2.32, 1.31, 7.8], [1.36, 3.84, 7.79], [4.11, 3.89, 7.85], [5.79, 4.06, 10.1], [2.18, 4.51, 10.1], [1.8, 7.9, 10.01], [6.5, 0.19, 9.9], [4.23, 6.18, 10.1], [3.44, 10.34, 9.96], [8.35, 2.44, 10.0], [3.75, 2.05, 10.02], [7.88, 5.82, 10.04]], "top_of_the_easiest_route_A": [[1.99, 4.15, 18.68], [8.09, 4.12, 18.71], [8.17, 2.11, 18.73], [6.09, 2.06, 18.51], [6.17, 0.06, 18.63], [4.09, 0.01, 18.45], [1.83, 8.19, 18.73], [7.98, 8.29, 18.67], [8.01, 6.15, 18.68], [5.99, 6.21, 18.71], [6.02, 4.1, 18.63], [4.01, 4.09, 18.71], [4.03, 2.01, 18.58], [2.02, 2.01, 18.67], [3.83, 10.24, 18.63], [8.18, 0.01, 18.63], [5.96, 8.29, 18.58], [3.91, 8.24, 18.51], [3.98, 6.2, 18.63], [1.91, 6.19, 18.71], [7.68, 1.22, 21.23], [2.3, 1.41, 21.02], [1.3, 3.85, 21.28], [8.7, 6.45, 21.28], [5.03, 1.29, 21.18], [4.08, 3.93, 20.91], [3.11, 6.45, 21.2], [2.32, 9.08, 21.23], [6.89, 3.86, 21.2], [5.91, 6.38, 20.91], [4.97, 9.02, 21.18], [7.7, 8.9, 21.02], [8.12, 4.09, 12.21], [6.06, 4.07, 12.15], [6.11, 2.03, 12.13], [4.07, 2.03, 12.2], [4.11, -0.02, 12.06], [2.06, -0.03, 12.16], [8.02, 8.2, 12.13], [5.99, 8.22, 12.2], [6.02, 6.13, 12.18], [3.99, 6.16, 12.19], [4.03, 4.11, 12.13], [2.0, 4.11, 12.17], [2.04, 2.05, 12.17], [8.17, 2.04, 12.22], [8.21, -0.03, 12.09], [6.17, -0.02, 12.17], [3.94, 8.21, 12.09], [1.88, 8.2, 12.17], [1.94, 6.14, 12.15], [8.06, 6.13, 12.21], [6.06, 4.1, 14.31], [4.02, 4.1, 14.32], [4.06, 2.04, 14.29], [2.02, 2.04, 14.31], [2.06, -0.02, 14.27], [8.2, -0.02, 14.28], [5.98, 8.23, 14.29], [3.92, 8.22, 14.26], [3.98, 6.17, 14.3], [1.93, 6.16, 14.32], [1.98, 4.11, 14.31], [8.11, 4.1, 14.33], [8.16, 2.04, 14.29], [6.11, 2.04, 14.28], [6.16, -0.01, 14.27], [4.11, -0.01, 14.24], [1.88, 8.21, 14.27], [8.02, 8.22, 14.3], [8.06, 6.16, 14.31], [6.02, 6.16, 14.33], [4.0, 4.11, 16.52], [1.96, 4.11, 16.51], [2.0, 2.05, 16.49], [8.15, 2.05, 16.48], [8.19, -0.01, 16.49], [6.15, -0.0, 16.44], [3.9, 8.24, 16.45], [1.87, 8.23, 16.47], [1.91, 6.18, 16.5], [8.06, 6.17, 16.51], [8.11, 4.11, 16.49], [6.06, 4.11, 16.48], [6.11, 2.05, 16.45], [4.05, 2.05, 16.44], [4.1, -0.0, 16.44], [2.05, -0.0, 16.44], [8.02, 8.23, 16.5], [5.96, 8.23, 16.44], [6.02, 6.18, 16.52], [3.96, 6.17, 16.48], [8.62, 10.28, 1.18], [1.36, 0.06, 1.18], [0.45, 2.57, 1.19], [7.68, 5.17, 1.16], [4.08, 0.02, 1.08], [3.17, 2.61, 1.13], [2.29, 5.16, 1.17], [9.53, 7.77, 1.18], [5.87, 2.6, 1.11], [4.99, 5.17, 1.11], [4.11, 7.74, 1.11], [6.82, 7.71, 1.13], [7.69, 9.04, 3.38], [2.27, 9.04, 3.39], [7.7, 1.32, 3.39], [6.79, 3.89, 3.38], [4.98, 9.04, 3.37], [2.26, 1.32, 3.38], [1.34, 3.89, 3.39], [8.62, 6.46, 3.38], [4.97, 1.33, 3.4], [4.08, 3.89, 3.39], [3.16, 6.46, 3.39], [5.88, 6.47, 3.37], [6.78, 7.77, 5.6], [9.52, 7.79, 5.59], [6.79, 0.06, 5.61], [5.9, 2.66, 5.67], [4.08, 7.74, 5.62], [1.34, 0.05, 5.64], [0.41, 2.62, 5.61], [7.7, 5.2, 5.56], [4.04, 0.05, 5.61], [3.14, 2.63, 5.64], [2.23, 5.16, 5.63], [4.97, 5.17, 5.63], [6.01, 6.19, 7.85], [8.66, 6.64, 7.76], [7.66, 9.05, 7.81], [4.96, 1.34, 7.82], [3.06, 6.41, 7.8], [2.28, 9.12, 7.81], [7.66, 1.3, 7.82], [4.94, 8.94, 7.87], [2.23, 1.47, 7.89], [0.31, 4.03, 7.99], [4.03, 3.96, 7.86], [6.02, 3.89, 9.93], [6.22, 8.23, 10.02], [2.12, 4.19, 9.95], [1.67, 7.94, 9.99], [6.38, 0.17, 9.98], [4.33, 6.22, 10.02], [3.71, 10.14, 9.95], [8.33, 2.28, 10.08], [3.87, 2.05, 10.04], [7.88, 5.89, 10.09]]}, "notes_on_the_results": {"doubts": ["For Ti as an interstitial, or on a site beside an interstitial Mo atom, at the interface: its highest hop along [-111] moves 7 atoms at once, by 10.4 Å in all, in a cell only 8.2 Å wide, so its barrier may depend on that width.", "For Ti as an interstitial, or on a site beside an interstitial Mo atom, at the interface: its highest hop along [1-12] moves 4 atoms at once, by 8.2 Å in all, in a cell only 8.2 Å wide, so its barrier may depend on that width."]}, "run_times": ["search for forms and paths on the learned potential PET-MAD, 36 runs (127 to 151 atoms): 1 to 3,904 s each on 8 vCPUs (AMD EPYC, AMD EPYC 9755, Intel Xeon).", "search for forms and paths on the learned potential PET-MAD, 3 runs (149 to 151 atoms): 110 to 8,444 s each on 16 vCPUs (AMD EPYC 9755).", "force constants on the learned potential PET-MAD, from which DFT's optimiser starts, 37 runs (149 to 151 atoms): 37 to 546 s each on 8 vCPUs (AMD EPYC 9755, AMD EPYC 9845).", "r²SCAN relaxations of forms, paths and saddles in the DFT code, 44 runs (149 to 151 atoms): 21 to 406 s each on one H100.", "r²SCAN single point, with a search for lower electronic states, in the DFT code, 34 runs (127 to 151 atoms): 38 to 55 s each on one H100.", "PBEsol stresses of the perfect crystal, for its lattice, in the DFT code (1 atoms): 5 s on 16 vCPUs (AMD EPYC).", "PBEsol single point, with a search for lower electronic states, in the DFT code, 14 runs (127 to 151 atoms): 24 to 34 s each on one H100.", "RPBE stresses of the perfect crystal, for its lattice, in the DFT code (1 atoms): 4 s on 16 vCPUs (AMD EPYC).", "RPBE single point, with a search for lower electronic states, in the DFT code, 14 runs (127 to 151 atoms): 18 to 42 s each on one H100.", "r²SCAN single point, with a search for lower electronic states, in the DFT code (150 atoms): 44 s on one H200.", "PBEsol single point, with a search for lower electronic states, in the DFT code (150 atoms): 24 s on one H200.", "RPBE single point, with a search for lower electronic states, in the DFT code (150 atoms): 27 s on one H200.", "r²SCAN relaxations of forms, paths and saddles in the DFT code, 9 runs (127 to 128 atoms): 319 to 1,730 s each on 8 vCPUs (AMD EPYC, Intel Xeon).", "r²SCAN single point, with a search for lower electronic states, in the DFT code (128 atoms): 387 s on 16 vCPUs (AMD EPYC).", "PBEsol single point, with a search for lower electronic states, in the DFT code (128 atoms): 217 s on 16 vCPUs (AMD EPYC).", "RPBE single point, with a search for lower electronic states, in the DFT code (128 atoms): 160 s on 16 vCPUs (AMD EPYC)."]}